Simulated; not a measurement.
{"material": "Si₀.₅₃₁₂₅Ge₀.₄₆₈₇₅/Ge₀.₉₆₈₇₅Sn₀.₀₃₁₂₅ on Ge(001)", "family": "junctions of silicon, germanium and tin", "design": {"substrate": "Ge", "face": "001", "first": "Si0.53125Ge0.46875", "second": "Ge0.96875Sn0.03125"}, "junction": "Si₀.₅₃₁₂₅Ge₀.₄₆₈₇₅/Ge₀.₉₆₈₇₅Sn₀.₀₃₁₂₅ on Ge(001)", "substrate": "Ge", "face": "001", "method": "VASP. Each layer is strained to the substrate's lattice and relaxed in r²SCAN+rVV10. Its band edges are HSE06's, plus the shift that spin–orbit coupling gives the valence edge in r²SCAN. A superlattice of the two, relaxed in r²SCAN, lines them up. An alloy's conduction edge is the centre of its lowest unfolded valley. Its valence edge comes from the centre of its cell's three top levels, split again by the standard three-band formula, with its parents' calculated splitting under this strain and the cell's own strength of spin–orbit coupling.", "check_against_measurements": {"summary": "Against 19 measured junctions on (001), the barrier for holes missed by 0.10 eV on average, which passed narrowly. Most were measured by only one laboratory each, 17 have pure silicon as one side, and only three differ in tin, by up to 10%. The four barriers for electrons all join silicon to alloys with at most 35% germanium, so those in germanium-rich or tin alloys are unchecked, as are junctions of germanium with its tin alloys, the (110) face and the gaps.", "properties": {"barrier for holes": {"bar": "met", "least_change_taken_as_resolved": "0.2 eV"}, "barrier for electrons": {"bar": "missed, with only four measured junctions against the six needed, though those were 0.05 eV off on average", "least_change_taken_as_resolved": "0.2 eV"}}}, "limits": "The atoms are at rest and the interfaces abrupt. Each layer is taken as coherent and uniform, whether or not it could be grown so. This method's gaps are mostly too small, by up to about 0.3 eV in cubic III–V compounds, 0.5 in cubic II–VI ones and 0.9 in ZnO, so it can close a narrow gap that is really open. Against the centre of the top levels in cells of 256 atoms, in r²SCAN without spin–orbit coupling, an alloy's valence edge was mostly within 0.04 eV, but up to 0.12 too low in alloys of very unlike anions, whose highest, partly localised level lay up to 0.18 above it. The small cell also mixes the valleys, so the conduction edge can lie 0.3 eV above the cell's lowest level, and is then uncertain by about 0.1.", "definition": "A barrier is the step in energy that a carrier meets in passing from the first layer into the second, as the mean of the superlattice's two interfaces. For electrons it is the second layer's conduction edge less the first's, and for holes the first layer's valence edge less the second's.", "barriers_eV": {"HSE06": {"electrons": 0.339, "holes": -0.286}, "HSE06 with spin–orbit coupling": {"electrons": 0.339, "holes": -0.371}}, "alignment_as_calculated": "of type II, with electrons in the first layer and holes in the second, whose edges lie 0.27 eV apart", "first_layer": {"material": "Si0.53125Ge0.46875", "cell": "one special quasirandom structure of 32 atoms", "unstrained_a_by_Vegards_law_A": 5.534, "mean_strain_in_plane_percent": 2.1, "strain_along_growth_axis_percent": -1.84, "mean_tensile_stress_in_plane_GPa": 3.5, "mean_bond_lengths_A": {"Ge–Ge": 2.459, "Si–Ge": 2.418, "Si–Si": 2.379}, "band_gap_eV": {"HSE06": 0.663, "HSE06 with spin–orbit coupling": 0.646}, "HSE06_valleys_above_conduction_edge_eV": {"Δ": [0.39, 0.39, 0.0], "X": [0.5, 0.5, 0.16], "L": [0.54, 0.56, 0.55, 0.54], "Γ": [1.48]}, "splitting_of_top_two_valence_bands_from_its_parents_under_this_strain_eV": 0.233, "small_cells_own_highest_level_above_the_valence_edge_eV": -0.004, "structure_before_relaxing": {"cell_A": [[7.99, 0.0, 0.0], [0.0, 7.99, 0.0], [0.0, 0.0, 10.854]], "symbols": ["Ge", "Si", "Si", "Ge", "Ge", "Si", "Ge", "Si", "Ge", "Si", "Si", "Si", "Si", "Si", "Ge", "Ge", "Si", "Ge", "Si", "Si", "Si", "Ge", "Ge", "Ge", "Si", "Ge", "Si", "Ge", "Si", "Ge", "Ge", "Si"], "positions_A": [[0.0, 0.0, 0.678], [1.998, 0.0, 2.035], [1.998, 1.998, 3.392], [0.0, 1.998, 4.749], [0.0, 0.0, 6.106], [1.998, 0.0, 7.462], [1.998, 1.998, 8.819], [0.0, 1.998, 10.176], [0.0, 3.995, 0.678], [1.998, 3.995, 2.035], [1.998, 5.993, 3.392], [0.0, 5.993, 4.749], [0.0, 3.995, 6.106], [1.998, 3.995, 7.462], [1.998, 5.993, 8.819], [0.0, 5.993, 10.176], [3.995, 0.0, 0.678], [5.993, 0.0, 2.035], [5.993, 1.998, 3.392], [3.995, 1.998, 4.749], [3.995, 0.0, 6.106], [5.993, 0.0, 7.462], [5.993, 1.998, 8.819], [3.995, 1.998, 10.176], [3.995, 3.995, 0.678], [5.993, 3.995, 2.035], [5.993, 5.993, 3.392], [3.995, 5.993, 4.749], [3.995, 3.995, 6.106], [5.993, 3.995, 7.462], [5.993, 5.993, 8.819], [3.995, 5.993, 10.176]]}, "structure_after_relaxing": {"cell_A": [[7.99, 0.0, 0.0], [0.0, 7.99, 0.0], [0.0, 0.0, 10.865]], "symbols": ["Ge", "Si", "Si", "Ge", "Ge", "Si", "Ge", "Si", "Ge", "Si", "Si", "Si", "Si", "Si", "Ge", "Ge", "Si", "Ge", "Si", "Si", "Si", "Ge", "Ge", "Ge", "Si", "Ge", "Si", "Ge", "Si", "Ge", "Ge", "Si"], "positions_A": [[0.031, 0.031, 0.701], [2.024, -0.001, 2.068], [2.04, 2.001, 3.373], [0.016, 2.024, 4.719], [0.031, -0.03, 6.088], [2.027, 0.001, 7.443], [1.978, 2.002, 8.792], [0.016, 1.998, 10.184], [0.031, 3.964, 0.7], [2.028, 3.995, 2.062], [1.982, 5.988, 3.374], [0.015, 5.966, 4.72], [0.031, 4.024, 6.087], [2.002, 3.996, 7.421], [2.041, 5.989, 8.792], [0.017, 5.993, 10.184], [3.965, -0.029, 0.703], [5.965, -0.001, 2.071], [5.953, 2.001, 3.427], [3.98, 1.998, 4.754], [3.965, 0.029, 6.091], [5.962, 0.001, 7.445], [6.01, 2.003, 8.852], [3.976, 2.001, 10.236], [3.964, 4.025, 0.702], [5.961, 3.995, 2.064], [6.01, 5.988, 3.428], [3.98, 5.992, 4.755], [3.965, 3.967, 6.09], [5.989, 3.995, 7.421], [5.95, 5.988, 8.852], [3.977, 5.989, 10.233]]}}, "second_layer": {"material": "Ge0.96875Sn0.03125", "cell": "one special quasirandom structure of 32 atoms", "unstrained_a_by_Vegards_law_A": 5.678, "mean_strain_in_plane_percent": -0.49, "strain_along_growth_axis_percent": 0.44, "mean_tensile_stress_in_plane_GPa": -0.8, "mean_bond_lengths_A": {"Ge–Ge": 2.447, "Ge–Sn": 2.568}, "band_gap_eV": {"HSE06": 0.716, "HSE06 with spin–orbit coupling": 0.614}, "HSE06_valleys_above_conduction_edge_eV": {"L": [0.0, 0.0, 0.0, 0.0], "Γ": [0.02], "Δ": [0.24, 0.24, 0.32], "X": [0.41, 0.41, 0.48]}, "splitting_of_top_two_valence_bands_from_its_parents_under_this_strain_eV": 0.046, "small_cells_own_highest_level_above_the_valence_edge_eV": 0.006, "structure_before_relaxing": {"cell_A": [[7.99, 0.0, 0.0], [0.0, 7.99, 0.0], [0.0, 0.0, 11.409]], "symbols": ["Ge", "Ge", "Ge", "Ge", "Ge", "Ge", "Ge", "Ge", "Ge", "Ge", "Ge", "Ge", "Ge", "Ge", "Ge", "Ge", "Ge", "Ge", "Ge", "Ge", "Ge", "Ge", "Ge", "Ge", "Ge", "Ge", "Ge", "Ge", "Ge", "Sn", "Ge", "Ge"], "positions_A": [[0.0, 0.0, 0.713], [1.998, 0.0, 2.139], [1.998, 1.998, 3.565], [0.0, 1.998, 4.991], [0.0, 0.0, 6.418], [1.998, 0.0, 7.844], [1.998, 1.998, 9.27], [0.0, 1.998, 10.696], [0.0, 3.995, 0.713], [1.998, 3.995, 2.139], [1.998, 5.993, 3.565], [0.0, 5.993, 4.991], [0.0, 3.995, 6.418], [1.998, 3.995, 7.844], [1.998, 5.993, 9.27], [0.0, 5.993, 10.696], [3.995, 0.0, 0.713], [5.993, 0.0, 2.139], [5.993, 1.998, 3.565], [3.995, 1.998, 4.991], [3.995, 0.0, 6.418], [5.993, 0.0, 7.844], [5.993, 1.998, 9.27], [3.995, 1.998, 10.696], [3.995, 3.995, 0.713], [5.993, 3.995, 2.139], [5.993, 5.993, 3.565], [3.995, 5.993, 4.991], [3.995, 3.995, 6.418], [5.993, 3.995, 7.844], [5.993, 5.993, 9.27], [3.995, 5.993, 10.696]]}, "structure_after_relaxing": {"cell_A": [[7.99, 0.0, 0.0], [0.0, 7.99, 0.0], [0.0, 0.0, 11.406]], "symbols": ["Ge", "Ge", "Ge", "Ge", "Ge", "Ge", "Ge", "Ge", "Ge", "Ge", "Ge", "Ge", "Ge", "Ge", "Ge", "Ge", "Ge", "Ge", "Ge", "Ge", "Ge", "Ge", "Ge", "Ge", "Ge", "Ge", "Ge", "Ge", "Ge", "Sn", "Ge", "Ge"], "positions_A": [[0.017, 0.0, 0.736], [1.998, -0.0, 2.139], [1.998, 1.981, 3.542], [0.016, 1.981, 4.967], [0.001, 0.0, 6.42], [1.998, 0.0, 7.842], [1.998, 1.997, 9.264], [0.016, 1.981, 10.717], [0.0, 3.995, 0.714], [1.998, 3.995, 2.138], [1.998, 6.009, 3.542], [0.016, 6.009, 4.967], [0.085, 3.995, 6.338], [1.998, 3.995, 7.833], [1.998, 5.993, 9.264], [0.016, 6.009, 10.717], [3.978, -0.0, 0.735], [5.993, 0.0, 2.139], [5.993, 1.997, 3.564], [3.979, 1.981, 4.967], [3.995, 0.0, 6.42], [5.993, -0.0, 7.851], [5.993, 1.913, 9.345], [3.979, 1.981, 10.717], [3.995, 3.995, 0.714], [5.993, 3.995, 2.139], [5.993, 5.993, 3.564], [3.979, 6.009, 4.967], [3.911, 3.995, 6.338], [5.993, 3.995, 7.842], [5.993, 6.077, 9.345], [3.979, 6.009, 10.717]]}}, "superlattice_before_relaxing": {"cell_A": [[7.99, 0.0, 0.0], [0.0, 7.99, 0.0], [0.0, 0.0, 33.406]], "symbols": ["Ge", "Si", "Si", "Ge", "Ge", "Si", "Ge", "Si", "Ge", "Si", "Si", "Si", "Si", "Si", "Ge", "Ge", "Si", "Ge", "Si", "Si", "Si", "Ge", "Ge", "Ge", "Si", "Ge", "Si", "Ge", "Si", "Ge", "Ge", "Si", "Ge", "Si", "Si", "Ge", "Ge", "Si", "Si", "Si", "Si", "Ge", "Si", "Si", "Si", "Ge", "Si", "Ge", "Ge", "Ge", "Ge", "Ge", "Ge", "Ge", "Ge", "Ge", "Ge", "Ge", "Ge", "Ge", "Ge", "Ge", "Ge", "Ge", "Ge", "Ge", "Ge", "Ge", "Ge", "Ge", "Ge", "Ge", "Ge", "Ge", "Ge", "Ge", "Ge", "Sn", "Ge", "Ge", "Ge", "Ge", "Ge", "Ge", "Ge", "Ge", "Ge", "Ge", "Ge", "Ge", "Ge", "Ge", "Ge", "Ge", "Ge", "Ge"], "positions_A": [[0.031, 0.031, 0.701], [2.024, 7.989, 2.068], [2.04, 2.001, 3.373], [0.016, 2.024, 4.719], [0.031, 7.96, 6.088], [2.027, 0.001, 7.443], [1.978, 2.002, 8.792], [0.016, 1.998, 10.184], [0.031, 3.964, 0.7], [2.028, 3.995, 2.062], [1.982, 5.988, 3.374], [0.015, 5.966, 4.72], [0.031, 4.024, 6.087], [2.002, 3.996, 7.421], [2.041, 5.989, 8.792], [0.017, 5.993, 10.184], [3.965, 7.961, 0.703], [5.965, 7.989, 2.071], [5.953, 2.001, 3.427], [3.98, 1.998, 4.754], [3.965, 0.029, 6.091], [5.962, 0.001, 7.445], [6.01, 2.003, 8.852], [3.976, 2.001, 10.236], [3.964, 4.025, 0.702], [5.961, 3.995, 2.064], [6.01, 5.988, 3.428], [3.98, 5.992, 4.755], [3.965, 3.967, 6.09], [5.989, 3.995, 7.421], [5.95, 5.988, 8.852], [3.977, 5.989, 10.233], [0.031, 0.031, 11.566], [2.024, 7.989, 12.932], [2.04, 2.001, 14.238], [0.016, 2.024, 15.583], [0.031, 3.964, 11.565], [2.028, 3.995, 12.926], [1.982, 5.988, 14.238], [0.015, 5.966, 15.584], [3.965, 7.961, 11.567], [5.965, 7.989, 12.936], [5.953, 2.001, 14.292], [3.98, 1.998, 15.619], [3.964, 4.025, 11.566], [5.961, 3.995, 12.929], [6.01, 5.988, 14.292], [3.98, 5.992, 15.619], [0.017, 0.0, 17.032], [1.998, 0.0, 18.435], [1.998, 1.981, 19.839], [0.016, 1.981, 21.264], [0.001, 0.0, 22.716], [1.998, 0.0, 24.139], [1.998, 1.997, 25.561], [0.016, 1.981, 27.013], [0.0, 3.995, 17.01], [1.998, 3.995, 18.435], [1.998, 6.009, 19.839], [0.016, 6.009, 21.264], [0.085, 3.995, 22.635], [1.998, 3.995, 24.13], [1.998, 5.993, 25.561], [0.016, 6.009, 27.013], [3.978, 0.0, 17.032], [5.993, 0.0, 18.436], [5.993, 1.997, 19.86], [3.979, 1.981, 21.264], [3.995, 0.0, 22.716], [5.993, 7.99, 24.147], [5.993, 1.913, 25.642], [3.979, 1.981, 27.013], [3.995, 3.995, 17.01], [5.993, 3.995, 18.435], [5.993, 5.993, 19.86], [3.979, 6.009, 21.264], [3.911, 3.995, 22.635], [5.993, 3.995, 24.139], [5.993, 6.077, 25.642], [3.979, 6.009, 27.013], [0.017, 0.0, 28.439], [1.998, 0.0, 29.842], [1.998, 1.981, 31.245], [0.016, 1.981, 32.67], [0.0, 3.995, 28.417], [1.998, 3.995, 29.842], [1.998, 6.009, 31.245], [0.016, 6.009, 32.67], [3.978, 0.0, 28.439], [5.993, 0.0, 29.842], [5.993, 1.997, 31.267], [3.979, 1.981, 32.67], [3.995, 3.995, 28.417], [5.993, 3.995, 29.842], [5.993, 5.993, 31.267], [3.979, 6.009, 32.67]]}, "superlattice_after_relaxing": {"cell_A": [[7.99, 0.0, 0.0], [0.0, 7.99, 0.0], [0.0, 0.0, 33.406]], "symbols": ["Ge", "Si", "Si", "Ge", "Ge", "Si", "Ge", "Si", "Ge", "Si", "Si", "Si", "Si", "Si", "Ge", "Ge", "Si", "Ge", "Si", "Si", "Si", "Ge", "Ge", "Ge", "Si", "Ge", "Si", "Ge", "Si", "Ge", "Ge", "Si", "Ge", "Si", "Si", "Ge", "Ge", "Si", "Si", "Si", "Si", "Ge", "Si", "Si", "Si", "Ge", "Si", "Ge", "Ge", "Ge", "Ge", "Ge", "Ge", "Ge", "Ge", "Ge", "Ge", "Ge", "Ge", "Ge", "Ge", "Ge", "Ge", "Ge", "Ge", "Ge", "Ge", "Ge", "Ge", "Ge", "Ge", "Ge", "Ge", "Ge", "Ge", "Ge", "Ge", "Sn", "Ge", "Ge", "Ge", "Ge", "Ge", "Ge", "Ge", "Ge", "Ge", "Ge", "Ge", "Ge", "Ge", "Ge", "Ge", "Ge", "Ge", "Ge"], "positions_A": [[0.024, 0.006, 0.683], [2.025, 7.989, 2.043], [2.036, 2.001, 3.354], [0.018, 2.024, 4.709], [0.032, 7.958, 6.077], [2.027, 0.001, 7.434], [1.977, 2.003, 8.786], [0.019, 1.998, 10.184], [0.021, 3.988, 0.689], [2.031, 3.994, 2.036], [1.988, 5.988, 3.354], [0.017, 5.966, 4.701], [0.032, 4.026, 6.075], [2.002, 3.996, 7.411], [2.042, 5.989, 8.786], [0.019, 5.994, 10.183], [3.972, 7.984, 0.685], [5.965, 7.989, 2.061], [5.957, 2.0, 3.418], [3.979, 1.998, 4.738], [3.964, 0.031, 6.081], [5.962, 0.001, 7.439], [6.012, 2.004, 8.85], [3.974, 2.004, 10.236], [3.974, 4.0, 0.68], [5.958, 3.994, 2.057], [6.004, 5.988, 3.418], [3.979, 5.992, 4.747], [3.965, 3.965, 6.079], [5.989, 3.996, 7.414], [5.949, 5.988, 8.85], [3.974, 5.988, 10.235], [0.035, 0.032, 11.568], [2.026, 7.99, 12.944], [2.04, 1.999, 14.259], [0.004, 2.002, 15.592], [0.036, 3.964, 11.566], [2.024, 3.996, 12.945], [1.977, 5.993, 14.259], [0.004, 5.991, 15.603], [3.961, 7.961, 11.569], [5.964, 7.99, 12.933], [5.954, 2.001, 14.288], [3.994, 2.001, 15.623], [3.96, 4.026, 11.577], [5.966, 3.996, 12.929], [6.016, 5.99, 14.288], [3.994, 5.989, 15.612], [-0.006, -0.025, 16.984], [1.995, 0.0, 18.387], [1.989, 1.97, 19.821], [0.018, 1.977, 21.263], [0.001, -0.002, 22.717], [1.997, -0.0, 24.142], [1.995, 1.996, 25.567], [0.018, 1.978, 27.03], [0.004, 4.021, 17.002], [1.995, 3.995, 18.436], [2.002, 6.02, 19.82], [0.019, 6.013, 21.253], [0.086, 3.997, 22.629], [1.997, 3.995, 24.13], [1.996, 5.993, 25.567], [0.018, 6.012, 27.03], [4.002, 0.026, 16.998], [5.996, 0.0, 18.426], [6.001, 1.996, 19.854], [3.977, 1.977, 21.25], [3.995, 0.002, 22.716], [5.993, 7.99, 24.152], [5.995, 1.911, 25.652], [3.976, 1.978, 27.022], [3.992, 3.97, 17.016], [5.996, 3.995, 18.431], [5.99, 5.995, 19.854], [3.977, 6.013, 21.259], [3.909, 3.993, 22.628], [5.993, 3.995, 24.141], [5.994, 6.079, 25.652], [3.976, 6.012, 27.022], [0.024, 0.0, 28.471], [2.003, -0.001, 29.894], [2.01, 2.007, 31.281], [0.003, 2.001, 32.671], [-0.002, 3.994, 28.433], [2.005, 3.995, 29.847], [2.005, 5.982, 31.282], [0.003, 5.988, 32.684], [3.97, -0.001, 28.458], [5.985, -0.001, 29.858], [5.978, 1.997, 31.281], [3.989, 1.999, 32.731], [3.996, 3.995, 28.419], [5.984, 3.995, 29.855], [5.983, 5.992, 31.282], [3.99, 5.99, 32.72]]}, "run_times": ["r²SCAN+rVV10 relaxation of a strained layer in VASP, 2 runs (32 atoms): 1,410 to 2,131 s each on 16 vCPUs (AMD EPYC, Intel Xeon).", "r²SCAN and HSE06 levels of a strained layer in VASP, 2 runs (32 atoms): 2,364 to 4,254 s each on 16 vCPUs (AMD EPYC).", "r²SCAN levels of a strained layer, without and with spin–orbit coupling, in VASP, 2 runs (32 atoms): 621 to 918 s each on 16 vCPUs (AMD EPYC, Intel Xeon).", "r²SCAN relaxation of the superlattice in VASP (96 atoms): 1,048 s on 60 vCPUs (AMD EPYC)."]}